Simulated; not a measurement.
{"material": "amorphous SiO₂/largely crystalline HfO₂ with an oxide layer of Ce, at 10.9×10¹⁴ cations/cm²", "family": "thinner and thicker dipole layers between amorphous silica and largely crystalline hafnia", "design": {"dopant": "Ce", "codopant": null, "share": 50, "cations": 12}, "added_cations_1e14_per_cm2": {"Ce": 10.88}, "method": "Learned potentials made this structure. NEP89 quenched the two films, and PET-MAD relaxed them, and then, with every mass set to 25 u, melted the middle of the stack at 5000 K, held it at 3200 K for 4.5 ps, cooled it to 1400 K in 9 ps and then to 100 K, and relaxed it. r²SCAN at 500 eV (PAW, Γ point, dipole correction) then relaxed it for up to 12 steps, towards 0.12 eV/Å. Atoms tagged 0 stayed where the potentials put them, and those tagged 2 moved as one body. The undoped stacks' and crystalline oxides' values were calculated beforehand in the DFT code, with the same PAW files. A threshold shift is the vacuum step of a blank, which is the same stack with a layer of HfO₂, less this stack's. The blank's layer has as many cations as this one. What HSE06 adds to the blank is taken from a blank with eight. No cell was tested for whether bonds still join the silica to the hafnia.", "check_against_measurements": "At this dose the method failed its check. With La, Al and Y, mean shifts from the blank were 0.37 V off, where predicting no shift gives 0.29, though the three came out in the measured order. From the stack with no layer, which wasn't the check's zero, they were 0.20 V off. The measured values were interpolated or scaled from other doses, and the other elements and quantities are unchecked at this one. No measured shift was compared for Ce.", "limits": "There is no silicon channel, gate metal or fixed charge, and the layer was put at the interface by hand. The potentials have no explicit long-range electrostatics. PET-MAD's energies favour large dipoles more than r²SCAN's do, so it probably exaggerates differences between layers. The slab's free faces can set its gap. The melt's height is fixed by an assumed volume for each oxide, which the added thickness mostly repeats.", "note": "This is one small glass. Its step scatters from glass to glass by 0.6 to 1.2 V, depending on the layer, so only the mean of many is a prediction. A state's shares are as the DFT code divides it among the atoms, and another division would give other shares.", "zero_of_the_shifts": "The blank only adds HfO₂ to HfO₂, which should shift nothing, yet its vacuum step lies 0.41 ± 0.05 V from that of the stack with no layer, for an unknown cause. So the zero of these shifts is unsure by about that much, and those from the blank were mostly more negative than the measured ones.", "threshold_shift_of_all_cells_V": {"mean": -0.742, "standard_error": 0.063, "cells": 125, "mean_from_the_stack_with_no_layer": -0.341}, "r2SCAN": {"vacuum_step_hafnia_less_silica_eV": 0.111, "slab_gap_eV": 0.218, "highest_filled_state_shares": {"Si": 0.0, "O": 0.94, "Hf": 0.06, "Ce": 0.0}, "lowest_empty_state_shares": {"Si": 0.0, "O": 0.03, "Hf": 0.0, "Ce": 0.97}, "threshold_shift_V": -1.963, "largest_force_left_eV_per_angstrom": 0.431, "dopants": {"Ce": {"effective_coordination_number": 5.04, "oxygen_bond_angstrom": 2.229, "share_of_its_oxygens_on_Si": 0.46, "share_of_its_oxygens_on_Hf": 0.37}}, "Si_O_Si_bridges": 39, "oxygens_on_one_Si": 18, "O_O_bonds": 0}, "structure_from_the_learned_potentials": {"cell_angstrom": [10.5, 10.5, 31.0], "elements": "Si O O O O O O Si O Si O O Si O Si Si O O O O O O O Si O Si Si Si O Si O O Si O Si O O O Si Si O O O O O O Si Si O O O O O O Si Si O O O O O Si Si O O O O Si O Si O Si Hf O O Hf O O Hf Hf Hf O O Hf O O Hf O O O O O O Hf Hf O O Hf O O O O O O O O Hf O O Hf O O Hf Hf O O Hf O O O O O O Hf O Hf O O O Hf O O O Hf Hf Hf Hf O O O O O Hf Hf O O O O O O Ce Ce Ce Ce Ce Ce O O O O Ce O O O O O O O O Ce Ce O O O Ce Ce O O Ce O", "tags": "111010101010111010011001010101100011111010010110000111001101001101000001211112221112221121212212111211121112221221221211222121111212212121212222111111111111111111111111111111111111", "positions_angstrom": [[6.297, 4.778, 11.286], [3.697, 8.145, 11.024], [0.033, 10.303, 16.406], [4.388, 4.452, 6.165], [10.174, 4.93, 10.144], [7.135, 4.186, 6.098], [1.381, 3.689, 11.908], [8.097, 5.47, 6.474], [3.61, 2.115, 9.578], [2.338, 1.19, 5.91], [6.158, 1.432, 9.9], [5.652, 2.505, 7.543], [5.121, 6.198, 8.987], [5.646, 6.081, 10.521], [0.409, 5.926, 14.258], [0.326, 8.301, 8.535], [9.884, 0.768, 11.875], [5.387, 7.601, 8.143], [7.51, 8.94, 7.076], [5.998, 2.625, 14.0], [4.852, 9.058, 16.57], [2.685, 3.723, 7.878], [7.8, 0.941, 7.667], [0.702, 5.058, 11.416], [9.202, 10.196, 5.521], [4.825, 2.072, 10.657], [0.176, 9.542, 5.852], [3.706, 7.924, 16.782], [9.549, 5.746, 5.773], [6.8, 1.267, 14.168], [8.263, 6.709, 10.436], [5.148, 8.707, 5.881], [6.307, 1.23, 8.314], [0.181, 9.492, 7.467], [2.662, 7.237, 10.181], [8.879, 3.483, 17.241], [9.458, 8.575, 9.307], [1.956, 10.126, 12.726], [8.66, 5.278, 9.688], [5.132, 10.328, 6.137], [9.186, 2.234, 19.949], [1.743, 5.409, 5.937], [5.978, 4.854, 8.379], [1.796, 6.203, 11.079], [0.517, 6.892, 7.744], [10.338, 5.581, 12.718], [4.725, 0.052, 15.9], [0.481, 6.482, 6.17], [0.49, 7.967, 5.385], [2.345, 2.781, 5.452], [3.814, 0.568, 5.592], [3.495, 6.287, 9.111], [1.618, 8.307, 9.501], [1.927, 5.628, 14.675], [2.765, 4.144, 6.307], [6.256, 7.944, 6.812], [7.629, 4.284, 10.46], [3.224, 0.478, 15.53], [8.501, 5.274, 8.049], [7.378, 0.617, 12.75], [6.557, 0.323, 5.475], [7.849, 10.387, 6.405], [8.83, 10.331, 12.612], [6.329, 8.211, 12.943], [1.267, 0.123, 5.28], [9.124, 9.703, 14.083], [5.297, 0.058, 7.763], [2.272, 2.344, 8.623], [1.971, 1.234, 7.493], [5.749, 4.013, 6.989], [7.004, 6.656, 6.194], [8.247, 8.34, 10.303], [9.881, 2.131, 25.285], [9.197, 8.173, 17.405], [1.55, 2.225, 19.93], [8.475, 4.012, 20.506], [5.225, 1.194, 16.97], [3.483, 3.88, 25.711], [2.041, 7.378, 24.19], [4.632, 5.628, 25.278], [2.818, 3.8, 20.378], [7.008, 6.727, 18.05], [7.016, 7.132, 21.792], [9.879, 5.63, 25.293], [5.881, 5.629, 23.693], [5.923, 0.378, 25.659], [0.331, 2.194, 21.585], [4.052, 2.004, 19.869], [8.732, 7.381, 25.72], [4.495, 3.913, 21.559], [8.735, 0.387, 25.719], [1.778, 0.366, 21.988], [8.732, 3.879, 25.715], [4.63, 9.126, 25.283], [0.363, 9.066, 21.641], [0.631, 9.124, 23.708], [8.972, 5.737, 19.56], [5.495, 5.435, 18.105], [1.634, 8.993, 20.004], [0.674, 3.882, 25.658], [6.696, 4.152, 19.12], [4.339, 6.426, 16.448], [1.892, 3.572, 22.093], [3.159, 9.127, 23.896], [9.55, 7.619, 21.783], [2.995, 7.626, 18.22], [3.032, 7.369, 20.44], [8.41, 2.132, 23.896], [0.675, 0.38, 25.658], [7.296, 7.38, 24.186], [6.67, 1.646, 19.862], [3.483, 7.378, 25.71], [9.882, 9.13, 25.295], [5.544, 5.676, 21.669], [8.409, 9.132, 23.909], [3.155, 5.629, 23.894], [8.278, 0.344, 20.265], [0.638, 2.129, 23.702], [7.033, 9.144, 20.15], [7.04, 0.42, 22.032], [0.629, 5.633, 23.706], [3.162, 2.127, 23.901], [5.924, 3.885, 25.658], [5.569, 2.085, 21.487], [3.484, 0.376, 25.714], [5.594, 9.159, 21.586], [7.0, 3.947, 21.919], [4.169, 9.158, 20.147], [4.466, 7.374, 21.994], [7.297, 0.382, 24.191], [1.859, 7.64, 22.065], [8.408, 5.632, 23.905], [5.923, 7.375, 25.654], [8.379, 7.564, 20.27], [7.294, 3.882, 24.186], [2.974, 0.318, 20.355], [4.63, 2.129, 25.29], [6.306, 4.352, 16.479], [5.884, 2.135, 23.708], [10.436, 7.468, 14.359], [0.673, 7.381, 25.668], [5.884, 9.125, 23.701], [2.045, 3.878, 24.185], [2.046, 0.378, 24.187], [7.958, 1.434, 15.326], [0.501, 6.44, 17.481], [3.652, 4.15, 18.233], [0.684, 1.593, 14.189], [9.751, 0.381, 21.694], [1.088, 2.138, 9.685], [8.286, 9.614, 16.28], [8.145, 7.116, 13.405], [0.834, 8.797, 17.986], [7.066, 2.369, 17.776], [3.063, 2.0, 17.448], [8.758, 5.9, 17.15], [4.495, 0.428, 21.846], [7.746, 7.147, 15.334], [4.37, 1.002, 11.771], [8.083, 0.393, 17.991], [5.294, 9.395, 11.658], [2.355, 8.335, 15.957], [6.614, 5.256, 12.808], [2.444, 0.209, 18.278], [1.274, 3.177, 16.912], [5.844, 0.022, 14.7], [5.213, 3.545, 11.245], [9.963, 4.937, 15.202], [3.657, 3.649, 15.622], [2.136, 5.292, 16.895], [10.11, 2.581, 15.648], [2.161, 5.615, 19.955], [8.761, 8.892, 11.774], [9.622, 9.187, 19.747], [5.144, 4.481, 14.671], [1.391, 1.552, 11.764], [6.822, 9.016, 10.104], [4.82, 6.175, 19.84], [1.209, 9.775, 14.552], [9.776, 3.847, 21.885]]}, "structure_after_r2SCAN": {"cell_angstrom": [10.5, 10.5, 31.0], "elements": "Si O O O O O O Si O Si O O Si O Si Si O O O O O O O Si O Si Si Si O Si O O Si O Si O O O Si Si O O O O O O Si Si O O O O O O Si Si O O O O O Si Si O O O O Si O Si O Si Hf O O Hf O O Hf Hf Hf O O Hf O O Hf O O O O O O Hf Hf O O Hf O O O O O O O O Hf O O Hf O O Hf Hf O O Hf O O O O O O Hf O Hf O O O Hf O O O Hf Hf Hf Hf O O O O O Hf Hf O O O O O O Ce Ce Ce Ce Ce Ce O O O O Ce O O O O O O O O Ce Ce O O O Ce Ce O O Ce O", "tags": "111010101010111010011001010101100011111010010110000111001101001101000001211112221112221121212212111211121112221221221211222121111212212121212222111111111111111111111111111111111111", "positions_angstrom": [[6.272, 4.719, 11.238], [3.712, 8.122, 11.006], [-0.015, 9.969, 16.356], [4.388, 4.452, 6.165], [10.184, 4.92, 10.107], [7.135, 4.186, 6.098], [1.403, 3.724, 11.902], [8.097, 5.47, 6.474], [3.605, 2.061, 9.548], [2.338, 1.19, 5.91], [6.161, 1.415, 9.9], [5.652, 2.505, 7.543], [5.114, 6.193, 8.978], [5.632, 6.045, 10.512], [0.164, 5.859, 14.256], [0.326, 8.301, 8.535], [9.73, 0.76, 11.732], [5.387, 7.601, 8.143], [7.51, 8.94, 7.076], [5.905, 2.474, 13.741], [4.726, 8.793, 16.277], [2.685, 3.723, 7.878], [7.8, 0.941, 7.667], [0.703, 5.073, 11.382], [9.202, 10.196, 5.521], [4.807, 2.031, 10.623], [0.176, 9.542, 5.852], [3.594, 7.64, 16.478], [9.549, 5.746, 5.773], [6.649, 1.111, 14.038], [8.237, 6.663, 10.428], [5.148, 8.707, 5.881], [6.307, 1.23, 8.314], [0.181, 9.492, 7.467], [2.663, 7.243, 10.151], [8.715, 3.39, 16.997], [9.472, 8.54, 9.331], [1.746, 10.094, 12.544], [8.66, 5.244, 9.677], [5.132, 10.328, 6.137], [9.59, 1.974, 19.652], [1.743, 5.409, 5.937], [5.978, 4.854, 8.379], [1.792, 6.227, 11.062], [0.517, 6.892, 7.744], [10.289, 5.611, 12.633], [4.559, -0.192, 15.677], [0.481, 6.482, 6.17], [0.49, 7.967, 5.385], [2.345, 2.781, 5.452], [3.814, 0.568, 5.592], [3.488, 6.284, 9.086], [1.64, 8.325, 9.47], [1.458, 5.171, 14.861], [2.765, 4.144, 6.307], [6.256, 7.944, 6.812], [7.627, 4.24, 10.446], [3.054, 0.182, 15.265], [8.501, 5.274, 8.049], [7.29, 0.43, 12.661], [6.557, 0.323, 5.475], [7.849, 10.387, 6.405], [8.801, 10.264, 12.545], [6.3, 8.03, 12.845], [1.267, 0.123, 5.28], [9.19, 9.796, 14.037], [5.297, 0.058, 7.763], [2.272, 2.344, 8.623], [1.971, 1.234, 7.493], [5.749, 4.013, 6.989], [7.004, 6.656, 6.194], [8.256, 8.294, 10.316], [10.053, 1.935, 25.031], [8.906, 7.995, 17.632], [1.898, 1.998, 19.604], [8.584, 3.674, 20.18], [5.056, 0.934, 16.745], [3.655, 3.684, 25.458], [2.213, 7.183, 23.936], [4.804, 5.432, 25.024], [3.123, 3.614, 20.123], [6.672, 6.618, 17.84], [7.141, 6.966, 21.43], [10.051, 5.434, 25.04], [6.053, 5.433, 23.439], [6.095, 0.182, 25.405], [0.548, 2.025, 21.296], [4.384, 1.8, 19.641], [8.903, 7.186, 25.466], [4.665, 3.654, 21.466], [8.907, 0.191, 25.466], [1.969, 0.191, 21.691], [8.904, 3.683, 25.461], [4.802, 8.93, 25.03], [0.526, 8.917, 21.428], [0.803, 8.928, 23.454], [8.836, 5.527, 19.268], [5.31, 5.227, 17.829], [1.801, 8.768, 19.804], [0.846, 3.686, 25.404], [6.659, 4.025, 18.738], [4.158, 6.129, 16.121], [2.062, 3.413, 21.757], [3.331, 8.931, 23.642], [9.723, 7.458, 21.391], [3.011, 7.324, 17.975], [3.146, 7.132, 20.222], [8.582, 1.936, 23.642], [0.847, 0.185, 25.404], [7.468, 7.185, 23.933], [7.115, 1.824, 19.8], [3.655, 7.183, 25.457], [10.054, 8.934, 25.042], [5.734, 5.422, 21.447], [8.581, 8.937, 23.655], [3.327, 5.433, 23.641], [8.489, 0.256, 20.114], [0.81, 1.934, 23.449], [7.204, 9.047, 19.89], [7.201, 0.248, 21.782], [0.801, 5.438, 23.453], [3.334, 1.932, 23.648], [6.096, 3.69, 25.405], [5.758, 1.883, 21.322], [3.656, 0.181, 25.461], [5.758, 8.914, 21.326], [7.173, 3.791, 21.66], [4.311, 8.867, 19.878], [4.628, 7.128, 21.686], [7.469, 0.186, 23.938], [1.993, 7.39, 21.803], [8.58, 5.436, 23.652], [6.095, 7.179, 25.4], [8.498, 7.458, 19.937], [7.466, 3.686, 23.933], [3.2, 0.114, 20.107], [4.802, 1.933, 25.037], [6.067, 4.146, 16.201], [6.056, 1.939, 23.454], [10.377, 7.444, 14.339], [0.845, 7.185, 25.414], [6.056, 8.929, 23.448], [2.217, 3.682, 23.932], [2.218, 0.182, 23.934], [7.744, 1.296, 15.236], [0.235, 6.346, 17.26], [3.615, 3.793, 17.921], [0.553, 1.583, 14.103], [9.911, 0.232, 21.561], [1.067, 2.205, 9.665], [8.254, 9.448, 16.235], [8.014, 6.916, 13.363], [0.825, 8.637, 17.884], [6.844, 2.205, 17.54], [2.798, 1.759, 17.182], [8.48, 5.802, 17.025], [4.679, 0.176, 21.569], [7.67, 7.388, 15.294], [4.372, 0.956, 11.736], [7.992, 0.336, 17.816], [5.291, 9.384, 11.667], [2.229, 8.091, 15.73], [6.566, 5.151, 12.776], [2.505, -0.113, 18.028], [1.021, 3.04, 16.821], [5.629, -0.136, 14.43], [5.154, 3.522, 11.184], [9.32, 5.067, 14.877], [3.457, 3.13, 15.295], [1.908, 5.154, 17.208], [9.943, 2.736, 15.381], [2.081, 5.329, 19.449], [8.76, 8.768, 11.815], [9.834, 9.203, 19.533], [4.795, 4.19, 14.445], [1.248, 1.553, 11.741], [6.848, 9.005, 10.126], [4.607, 5.582, 19.706], [1.084, 9.596, 14.407], [9.864, 3.593, 21.569]]}, "run_times": ["melt and quench of 2 cells with the learned potential PET-MAD, 64 runs (180 atoms): 2,544 to 5,465 s each on 4 vCPUs (AMD EPYC, Intel Xeon).", "r²SCAN relaxation, 127 runs (180 atoms): 558 to 12,392 s each on 16 vCPUs (AMD EPYC, Intel Xeon).", "HSE06 single point, 4 runs (180 atoms): 775 to 987 s each on 16 vCPUs (AMD EPYC, Intel Xeon)."]}